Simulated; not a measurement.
{"formula": "Li4OsO5", "space_group": "I4/m", "property": "Mössbauer parameters", "of": {"nucleus": "189Os"}, "method": {"name": "r²SCAN", "program": "dft", "known_error": "These runs use the DFT code's usual PAW data, as the ground state did."}, "notes": ["The parameters are for atoms at rest. Velocities are for the γ ray of 36.2 keV. The coupling is eQVzz, for the ground level's tabulated quadrupole moment Q of +860 mb (Stone, IAEA, INDC(NDS)-0833, 2021).", "The hyperfine field rests on the calculated magnetic order, leaves out its orbital and dipolar parts, which can be as large, and isn't given as a value. It has hardly been tested at this nucleus, and may be several times off.", "The isomer shift is against a source of ¹⁸⁹Ir, from the density at the nucleus by a straight line that is fitted to the measured shifts of 5 sites. So few sites, none of them in an alloy, make the known error itself unsure, and three of them are complex ions, which we calculated in salts of our own choice. We haven't compared this nucleus's calculated couplings with measured ones.", "Spin–orbit coupling is left out, which can move the gradients at and beside Os. In our tests it moved some heavy elements' by next to nothing, and Bi's in Bi₂Se₃ by over half.", "The gradients are those of the magnetic state, whose order, uneven filling of the orbitals or slight distortion can give a site a gradient or an asymmetry that the structure's symmetry forbids.", "The gradient at Os depends on how its open d shell is filled, which spin–orbit coupling, left out here, can change. In our tests on four salts of Fe with nearly degenerate d orbitals, the splittings were mostly 1.6 to 3 times too large.", "The remaining notes are on the crystal's structure and ground state.", "The magnetic orders were compared without spin–orbit coupling, which is strong on Os, and can change which is lowest.", "r²SCAN can choose the wrong magnetic order, or give one to a crystal that really has none."], "caution": "The crystal's structure or ground state is in some doubt; see the notes after the results.", "structure": {"cell": {"a": 6.58, "c": 3.954}, "sites": [["Li", "8h", 0.1883, 0.3986, 0], ["Os", "2a", 0, 0, 0], ["O", "2b", 0, 0, 0.5], ["O", "8h", 0.0873, 0.7253, 0]], "relaxed_in": "r²SCAN", "starting_structure": "a calculated one, made by putting other elements into a structure from the Materials Project or the Crystallography Open Database and relaxing it with the learned potential PET-OMat"}, "values": {"sites": {"Os": {"isomer_shift_mm_per_s": -0.73, "quadrupole_coupling_mm_per_s": 9.73, "Vzz_1e21_V_per_m2": 13.7, "asymmetry": 0.0, "Vzz_axis": "along c (towards a neighbouring O)", "contact_hyperfine_field_T": null}}}, "ground_state": {"method": "r²SCAN", "program": "dft", "energy_above_hull_meV_per_atom": 17, "magnetic_order": "antiferromagnetic"}, "notes_on_the_results": {"notes": ["At Os the calculation gives a contact hyperfine field of size 63.8 T.", "By Löwdin's projections in the DFT code, Os's d orbitals hold 5.66 electrons, and dxy + dx²−y² − (dxz + dyz)/2 − dz² is −0.31, with z along the axis of Vzz. These counts move charge from anions to cations, so they compare only between sites with like neighbours, and to about 0.03 electron. A positive imbalance makes Vzz more positive, but uneven p orbitals, which aren't counted, often outweigh it.", "The remaining notes are on the crystal's structure and ground state.", "The crystal lies 17 meV per atom above another structure of this formula, one from our own calculations in space group P-1.", "Without a U, the gap in r²SCAN of a compound with moments on an open d shell can be several times too narrow."]}, "run_times": {"this_property": ["r²SCAN single point with electric field gradients (20 atoms, 280 k-points, spin-polarised): 16 s on 16 vCPUs (Intel Xeon).", "r²SCAN single point (20 atoms, 280 k-points, spin-polarised): 48 s on 16 vCPUs (Intel Xeon).", "Together these used 17 vCPU-minutes."]}}